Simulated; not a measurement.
{"formula": "C8H20Cl2N2O3Pt", "space_group": "P-1", "property": "orbital make-up of the electronic states", "method": {"name": "r²SCAN+rVV10, with Löwdin's projections of the states", "program": "our DFT code", "known_error": "In our tests on 61 crystals, our DFT code and VASP agreed within 0.05 eV on a centre and 1 point on a share nine times in ten, but another choice of orbitals often changes a share by 10 to 60% of itself, and typically moves a centre by 0.1 eV, or by 0.3 for an early metal's d and 0.7 for a metal's p."}, "notes": ["Our DFT code projects the states on free atoms' orbitals, made orthogonal by Löwdin's method, and our own script averages over energy, so counts and shares are approximate.", "A shell's centre is the mean energy of the middle 80% of its filled states, over all its element's atoms, and its marks are the means around their 10% and 90% points. Its count includes its share of the bonds, so a formally empty shell has one too.", "What a shell has below the lowest energy that is counted, as in the 2s bands of N, O and F, is left out, so its count can be short.", "Energies are from the valence-band top, and states are counted down to −12 eV. A shell may have gaps between its marks, so its centre is a mean and needn't be a level. Weight in a distant band can pull a mark far out, and the centre too.", "The shares of the highest filled and the lowest empty state are means over any states that are degenerate with them. Those within 0.3 eV can differ, since a flatter band nearby can outweigh that state.", "The rest of the states lies in shells that aren't named, such as most elements' outer s, or in no orbital, as between the atoms. Most metals' empty p shells aren't projected on, so their neighbours' counts and shares take in part of that weight.", "These states are calculated without spin–orbit coupling, which would split Pt 5d.", "The remaining notes are on the crystal's structure and ground state.", "In a crystal of molecules, the gap in r²SCAN+rVV10 was typically 35 to 45% narrower than by G₀W₀ in our tests."], "values": {"filled_shells": {"N 2p": {"electrons_per_atom": 3.7, "centre_eV": -5.69, "lower_mark_eV": -9.4, "upper_mark_eV": -1.8}, "H 1s": {"electrons_per_atom": 0.6, "centre_eV": -4.9, "lower_mark_eV": -9.4, "upper_mark_eV": -2.4}, "Pt 5d": {"electrons_per_atom": 7.9, "centre_eV": -3.13, "lower_mark_eV": -6.4, "upper_mark_eV": -0.3}, "C 2p": {"electrons_per_atom": 2.9, "centre_eV": -4.62, "lower_mark_eV": -7.8, "upper_mark_eV": -2.4}, "O 2p": {"electrons_per_atom": 4.8, "centre_eV": -3.14, "lower_mark_eV": -7.0, "upper_mark_eV": -0.3}, "Cl 3p": {"electrons_per_atom": 5.5, "centre_eV": -1.56, "lower_mark_eV": -4.0, "upper_mark_eV": -0.5}}, "shares_within_0.3_eV_of_the_valence_band_top_percent": {"O 2p": 52, "Pt 5d": 31, "Cl 3p": 9, "C 2p": 3, "N 2p": 3, "H 1s": 1, "the rest": 2}, "shares_within_0.3_eV_of_the_conduction_band_bottom_percent": {"Pt 5d": 41, "Cl 3p": 22, "N 2p": 20, "O 2p": 3, "H 1s": 3, "C 2p": 2, "the rest": 9}, "shares_of_the_highest_filled_state_percent": {"O 2p": 54, "Pt 5d": 30, "Cl 3p": 8, "C 2p": 3, "N 2p": 3, "H 1s": 1, "the rest": 1}, "shares_of_the_lowest_empty_state_percent": {"Pt 5d": 41, "Cl 3p": 22, "N 2p": 20, "H 1s": 3, "C 2p": 3, "O 2p": 2, "the rest": 9}}, "structure": {"cell": {"a": 7.345, "b": 7.68, "c": 12.637, "alpha": 101.7, "beta": 97.64, "gamma": 109.58}, "sites": [["N", "2i", 0.0955, 0.0338, 0.1619], ["N", "2i", 0.3788, 0.4103, 0.2466], ["H", "2i", 0.0312, 0.9845, 0.2238], ["H", "2i", 0.0192, 0.9394, 0.0849], ["H", "2i", 0.0921, 0.6307, 0.4819], ["H", "2i", 0.0988, 0.8558, 0.4613], ["H", "2i", 0.0745, 0.3593, -0.0034], ["H", "2i", 0.3, 0.8434, 0.5494], ["H", "2i", 0.2551, 0.2858, 0.6424], ["H", "2i", 0.3274, 0.9402, 0.2042], ["H", "2i", 0.3325, 0.5134, 0.402], ["H", "2i", 0.3086, 0.4575, 0.5648], ["H", "2i", 0.3594, 0.0768, 0.1071], ["H", "2i", 0.3592, 0.2267, 0.3509], ["H", "2i", 0.3329, 0.2351, 0.5191], ["H", "2i", 0.3706, 0.6469, 0.0958], ["H", "2i", 0.3455, 0.5151, 0.7964], ["H", "2i", 0.3857, 0.6806, 0.3237], ["H", "2i", 0.3829, 0.3159, 0.9162], ["H", "2i", 0.4274, 0.2202, 0.7893], ["H", "2i", 0.4524, 0.3547, 0.092], ["H", "2i", 0.426, 0.7264, 0.7072], ["Pt", "2i", 0.0674, 0.2919, 0.1776], ["C", "2i", 0.0517, 0.8244, 0.6208], ["C", "2i", 0.1385, 0.7832, 0.5211], ["C", "2i", 0.3074, 0.0645, 0.1829], ["C", "2i", 0.3545, 0.3497, 0.5923], ["C", "2i", 0.4151, 0.2431, 0.2762], ["C", "2i", 0.429, 0.5701, 0.3487], ["C", "2i", 0.5061, 0.4722, 0.1666], ["C", "2i", 0.4862, 0.344, 0.8615], ["O", "2i", -0.0034, 0.6837, 0.6666], ["O", "2i", 0.0393, 0.9823, 0.6523], ["O", "2i", 0.1186, 0.2696, 0.0262], ["Cl", "2i", 0.0345, 0.5883, 0.1868], ["Cl", "2i", 0.2673, 0.8687, 0.8986]], "relaxed_in": "r²SCAN+rVV10", "starting_structure": "a measured one from the Crystallography Open Database"}, "ground_state": {"method": "r²SCAN+rVV10", "program": "our DFT code", "energy_above_hull_meV_per_atom": 170, "magnetic_order": "none"}, "run_times": {"this_property": ["Our DFT code, r²SCAN+rVV10 single point with density of states (72 atoms, 48 k-points, 320-point k-mesh for the density of states): 5.3 min on 16 vCPUs (Intel Xeon)."]}}